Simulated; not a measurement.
{"formula": "Y2Ni3GaSn4", "space_group": "P-4m2", "property": "relaxed structure and formation energy", "method": {"name": "r²SCAN", "program": "dft", "known_error": "On alloys and other crystals with few anions or none in our tests, it missed measured formation enthalpies by 0.05 eV per atom and volumes by 1.5% on average. Its competing phases and elements may have used any of our builds. Put on one zero, their energies agreed within 0.13 meV per atom in nine of ten, but about one magnetic run in fifty ended in another state."}, "notes": ["A learned potential took the relaxation's first steps, and DFT finished it. No distortion of lower symmetry was looked for, except any that an order of spins or orbitals brings, so the crystal may be unstable against one.", "The values with spin–orbit coupling rest on a further run, with no atom moved. All the others leave it out.", "The hull is built from a list of measured and predicted phases of these elements, in the same method. Most of those were relaxed by a learned potential and then loosely by DFT, which in a few left the potential's cell as it was.", "In our tests the cohesive energies of 22 transition metals missed by 0.4 eV per atom on average, and a compound carries its elements' errors in proportion.", "The states at the Fermi level are averaged over about 0.1 eV.", "A label such as Ni1 counts that element's sites, in the structure's order.", "Our list of phases has no other structure of this formula, so none was compared.", "r²SCAN puts grey tin, the reference for Sn, about 0.1 eV per atom too far below white tin, the metal (against the real difference in Mehl et al., arXiv:2010.07168). So a metal's formation energy can be about 0.1 eV too high for each Sn atom, as our fit to measured intermetallics also finds, with a wide scatter. That changes its energy above the hull only where elemental Sn is a competing phase."], "structure": {"cell": {"a": 4.221, "c": 11.06}, "sites": [["Y", "2g", 0, 0.5, 0.257], ["Ni", "1a", 0, 0, 0], ["Ni", "2g", 0, 0.5, 0.6328], ["Ga", "1b", 0.5, 0.5, 0], ["Sn", "1c", 0.5, 0.5, 0.5], ["Sn", "1d", 0, 0, 0.5], ["Sn", "2g", 0, 0.5, 0.8544]], "relaxed_in": "r²SCAN", "before_relaxation": {"source": "a guess, made by putting other elements into a known structure and scaling its cell", "space_group": "P-4m2", "cell": {"a": 4.396, "c": 10.196}, "sites": [["Y", "2g", 0, 0.5, 0.253], ["Ni", "1a", 0, 0, 0], ["Ni", "2g", 0, 0.5, 0.6181], ["Ga", "1b", 0.5, 0.5, 0], ["Sn", "1c", 0.5, 0.5, 0.5], ["Sn", "1d", 0, 0, 0.5], ["Sn", "2g", 0, 0.5, 0.8623]]}}, "values": {"formation_energy_eV_per_atom": -0.454, "energy_above_hull_meV_per_atom": 106, "cohesive_energy_eV_per_atom": 4.26, "band_gap_eV": 0.0, "states_at_fermi_level_per_eV_per_atom": 0.36, "unenhanced_sommerfeld_coefficient_mJ_per_K2_per_mol_of_atoms": 0.85, "density_g_per_cm3": 7.57, "volume_Å3_per_atom": 19.71, "magnetic_order": "none", "formation_energy_with_spin_orbit_eV_per_atom": -0.454, "band_gap_with_spin_orbit_eV": 0.0, "states_at_fermi_level_with_spin_orbit_per_eV_per_atom": 0.36, "dimensions_of_bonding": 3, "is_polar": false, "nearest_neighbours_Å": {"Ni–Sn": 2.45, "Ga–Sn": 2.65, "Y–Ni": 3.22}, "neighbours": {"Y": "6 Ni (4 at 3.22 and 2 at 3.54 Å), 8 Sn (4 at 3.23 and 4 at 3.42 Å) and 2 Ga at 3.54 Å", "Ni1": "4 Sn at 2.65 Å, 4 Ga at 2.98 Å and 4 Y at 3.54 Å", "Ni2": "5 Sn (1 at 2.45 and 4 at 2.57 Å) and 4 Y at 3.22 Å", "Ga": "4 Sn at 2.65 Å, 4 Ni at 2.98 Å and 4 Y at 3.54 Å", "Sn1 and Sn2": "4 Ni at 2.57 Å, 4 Sn at 2.98 Å and 4 Y at 3.42 Å [distorted cuboctahedron]", "Sn3": "3 Ni (1 at 2.45 and 2 at 2.65 Å), 2 Ga at 2.65 Å and 4 Y at 3.23 Å"}, "lowest_mixture_of_other_formulas": [{"formula": "YNiSn2", "space_group": "Pnma", "share_of_atoms": 0.8, "formation_energy_eV_per_atom": -0.6, "structure_is_from": "the Materials Project"}, {"formula": "NiGa", "space_group": "P6/mmm", "share_of_atoms": 0.2, "formation_energy_eV_per_atom": -0.402, "structure_is_by_analogy": true}], "energy_above_that_mixture_meV_per_atom": 106}, "notes_on_the_results": {"notes": ["The formation energy is relative to hcp Y (ferromagnetic in r²SCAN, unlike the real metal; the moments lower that metal by about 40 meV per Y atom), ferromagnetic fcc Ni, α-Ga and grey Sn.", "The NiGa in the mixture lies 41 meV per atom below a measured form, which is in space group Pm-3m (COD 1523760).", "No lower state came from starting with parallel spins."]}, "run_times": {"relaxation_and_ground_state": ["The learned potential PET-OMat, first guess at the structure, which DFT may not use (10 atoms): 15 s on 4 vCPUs (AMD EPYC).", "r²SCAN single point, 5 runs (10 atoms): from 16 s (196 k-points, light settings) to 29 s (196 k-points, spin-polarised, light settings) on 4 vCPUs (AMD EPYC), summing to 2.0 min.", "r²SCAN relaxation (10 atoms, 196 k-points, 6 steps): 12 s on 16 vCPUs (AMD EPYC).", "r²SCAN single point with band energies (10 atoms, 256 k-points, bands at 121 k-points): 15 s on 16 vCPUs (AMD EPYC).", "r²SCAN single point with density of states (10 atoms, 147 k-points, 1,176-point k-mesh for the density of states): 13 s on 16 vCPUs (AMD EPYC).", "r²SCAN+SOC single point with density of states (10 atoms, 147 k-points, 1,176-point k-mesh for the density of states): 37 s on 16 vCPUs (AMD EPYC).", "Together these used 30 vCPU-minutes."]}}